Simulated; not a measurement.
{"formula": "EuZnAsH", "space_group": "P3m1", "property": "relaxed structure and formation energy", "method": {"name": "r²SCAN", "program": "dft", "known_error": "On compounds other than oxides and halides in our tests, it missed measured formation enthalpies by 0.06 eV per atom and volumes by 1.6% on average. Its competing phases and elements may have used any of our builds. Put on one zero, their energies agreed within 0.13 meV per atom in nine of ten, but about one magnetic run in fifty ended in another state."}, "notes": ["A learned potential took the relaxation's first steps, and DFT finished it. No distortion of lower symmetry was looked for, except any that an order of spins or orbitals brings, so the crystal may be unstable against one.", "The hull is built from a list of measured and predicted phases of these elements, in the same method. Most of those were relaxed by a learned potential and then loosely by DFT, which in a few left the potential's cell as it was.", "The formation energy leaves out zero-point energy, which matters with so much hydrogen.", "Our list of phases has no other structure of this formula, so none was compared.", "r²SCAN can make the volume of a compound of divalent Eu 5% too small.", "r²SCAN can choose the wrong magnetic order, or give one to a crystal that really has none."], "caution": "Some of these results are doubtful; see the notes after them.", "values": {"formation_energy_eV_per_atom": -0.856, "energy_above_hull_meV_per_atom": 0, "cohesive_energy_eV_per_atom": 3.07, "band_gap_eV": 0.18, "gap_is_direct": false, "least_direct_gap_eV": 0.35, "density_g_per_cm3": 6.94, "volume_Å3_per_atom": 17.54, "magnetic_order": "ferromagnetic", "kind_of_order_is_decided_in_this_method": true, "net_moment_μB_per_formula_unit": 7.0, "dimensions_of_bonding": 3, "is_polar": true, "nearest_neighbours_Å": {"Zn–H": 1.73, "Eu–H": 2.44, "Zn–As": 2.46}, "neighbours": {"Eu": "3 H at 2.44 Å, 3 As at 3.17 Å and 3 Zn at 3.18 Å [3 more As at 3.53 Å]", "Zn": "1 H at 1.73 Å, 3 As at 2.46 Å and 3 Eu at 3.18 Å [ZnHAs₃ tetrahedron, angles 102 to 116°]", "As": "3 Zn at 2.46 Å and 3 Eu at 3.17 Å", "H": "1 Zn at 1.73 Å and 3 Eu at 2.44 Å"}, "lowest_mixture_of_other_formulas": [{"formula": "EuZnH4", "space_group": "Pnma", "share_of_atoms": 0.375, "formation_energy_eV_per_atom": -0.408, "structure_is_by_analogy": true}, {"formula": "Eu2ZnAs2", "space_group": "Cmc2_1", "share_of_atoms": 0.312, "formation_energy_eV_per_atom": -1.17, "structure_is_by_analogy": true}, {"formula": "EuZn2As2", "space_group": "P-3m1", "share_of_atoms": 0.312, "formation_energy_eV_per_atom": -0.823, "structure_is_from": "the Materials Project"}], "energy_above_that_mixture_meV_per_atom": -81}, "structure": {"cell": {"a": 4.176, "c": 4.646}, "sites": [["Eu", "1a", 0, 0, 0], ["Zn", "1b", "1/3", "2/3", 0.4467], ["As", "1c", "2/3", "1/3", 0.5559], ["H", "1b", "1/3", "2/3", 0.0747]], "relaxed_in": "r²SCAN", "before_relaxation": {"source": "a guess, made by putting other elements into another crystal's structure, and relaxing or resizing it with learned potentials", "space_group": "P3m1", "cell": {"a": 4.184, "c": 4.587}, "sites": [["Eu", "1a", 0, 0, 0], ["Zn", "1b", "1/3", "2/3", 0.448], ["As", "1c", "2/3", "1/3", 0.5485], ["H", "1b", "1/3", "2/3", 0.0704]]}}, "notes_on_the_results": {"notes": ["Through its 3 As and 3 H, Eu shares edges with 6 Eu and 3 Zn, and corners with 6 Zn. Through its 3 As and 1 H, Zn shares edges with 3 Eu, and corners with 6 Eu and 6 Zn (Zn–As–Zn 116°).", "The formation energy is relative to distorted bcc Eu (antiferromagnetic in r²SCAN), hcp Zn, black As (not its usual form) and H₂ molecules.", "The relaxed crystal is itself among the listed phases, one built by analogy with a form of SrZnAsH.", "The gap depends on the magnetic order: on the k-points of the final runs in r²SCAN, an order with opposed spins at +7.4 meV per Eu has a gap about 0.3 eV wider than the given order's.", "The band gap is indirect, from A to Γ. Both edges of the gap belong to the majority spin. The least direct gap within one spin lies at A. r²SCAN puts europium's filled 4f states too high, so the real gap may be much wider than r²SCAN's."]}, "run_times": {"relaxation_and_ground_state": ["The learned potential PET-OMat, first guess at the structure, which DFT may not use (4 atoms): 8 s on 4 vCPUs (AMD EPYC).", "r²SCAN single point, 12 runs (spin-polarised): from 7 s (4 atoms, 144 k-points) to 18 s (8 atoms, 300 k-points) on 4 vCPUs (Intel Xeon), summing to 2.1 min.", "r²SCAN single point, 3 runs (16 atoms, spin-polarised): from 8 s (72 k-points, light settings) to 13 s (150 k-points) on 16 vCPUs (Intel Xeon), summing to 33 s.", "r²SCAN relaxation (4 atoms, 336 k-points, spin-polarised, 6 steps): 17 s on 4 vCPUs (Intel Xeon).", "r²SCAN single point with band energies, 2 runs (4 atoms, 600 k-points, spin-polarised): 16 s (bands at 12 k-points) and 35 s (bands at 195 k-points) on 4 vCPUs (Intel Xeon).", "Together these used 22 vCPU-minutes."]}}